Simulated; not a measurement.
{"material": "amorphous Ge₂₈Sb₂₇Te₂₃Se₂₂", "family": "selector and phase-change alloys", "design": {"base": "Se", "second": "Ge", "second_percent": 28, "third": "Te", "third_percent": 23, "fourth": "Sb", "fourth_percent": 27}, "nominal_atomic_percent": {"Ge": 28.0, "Sb": 27.0, "Se": 22.0, "Te": 23.0}, "method": "One cell of this glass, which learned potentials quenched from the melt and DFT then relaxed. One cell's values scatter about the glass's. The melts were cooled under a load, which was chosen to bring six trial glasses near their measured densities. So fast a quench leaves more disorder than a real glass has, and the composition may really crystallise or unmix. VASP then calculated the cells in r²SCAN+rVV10 at one k-point, without spin. A cell counts as relaxed if no force is over 0.15 eV/Å. A learned potential proposes how the ions follow a strain or a field, and directions in which it slides are pinned. That can leave one cell's modulus a fifth too high. The moduli are Voigt's averages, an upper bound. Neighbours are counted within 0.4 Å of the sum of their covalent radii but not across four-membered rings, and their means are over the atoms. The mean bond length averages each kind of bond's median. The formation energy is from the elements' crystals and molecules, whose runs had their own cutoff and k-meshes, with no correction. The electrons' responses are plain r²SCAN's. The spectrum is of independent electrons on a finer mesh, with the empty bands raised by HSE06's shift. Tauc's line is fitted where α is 100,000 to 400,000 per cm. The index is at 1550 nm, from that spectrum alone. The index leaves out the defects' absorption, below the Tauc gap or under 0.25 eV in r²SCAN. A nearly gapless cell's index can be a fifth from the others'.", "check_against_measurements": {"summary": "Against measurements on chalcogenide films and glasses, this method's mean error, and its root-mean-square error in a change, were: density 3% low and 4% (32 cases, and 1 with no value); Young's modulus 14% low and 20% (32 cases); index 7% high and 11% (18 cases); dielectric constant κ 4% high and 24% (8 cases, and 2 with no value); Tauc gap 22% low and 29% (27 cases). Over amorphous materials of all sorts, they were 1% high and 2% for 50 bond lengths, and 1% high and 13% for 53 coordination numbers. Between like materials the Tauc gap did no better than predicting no change. There were too few cases to judge dielectric constant κ. No formation energy or thermal conductivity was compared.", "properties": {"density": {"bar": "met", "least_change_taken_as_resolved": "10%"}, "Young's modulus": {"bar": "missed, with an error in a change of 20%, against a bar of 13% and 44% for predicting no change", "least_change_taken_as_resolved": "22%"}, "refractive index": {"bar": "missed, with an error in a change of 11%, against a bar of 3.5% and 22% for predicting no change", "least_change_taken_as_resolved": "13%"}, "mean bond length": {"bar": "missed, with an error in a change of 2.7% among films, against a bar of 2% and 22% for predicting no change", "least_change_taken_as_resolved": "4%"}, "mean coordination number": {"bar": "missed, with an error in a change of 13% (15% among films), against a bar of 10% and 69% for predicting no change", "least_change_taken_as_resolved": "17%"}}, "failed": {"Tauc gap, between like materials": "an error in a change of 29%, against a bar of 9% and 24% for predicting no change"}}, "atoms_in_the_cell": {"Ge": 27, "Sb": 26, "Se": 21, "Te": 22}, "density_g_per_cm3": 5.531, "youngs_modulus_gpa": 30.001, "mean_coordination": 2.896, "mean_bond_length_angstrom": 2.681, "formation_energy_ev_per_atom": -0.007, "bulk_modulus_gpa": 23.409, "shear_modulus_gpa": 11.661, "failures": [], "structure_from_the_learned_potential": {"cubic_cell_side_angstrom": 14.184, "positions_angstrom": {"Ge": [[0.102, 13.417, 1.792], [12.542, 5.716, 7.041], [10.353, 3.056, 0.92], [4.115, 7.954, 1.876], [7.25, 6.3, 4.755], [9.435, 5.562, 5.765], [0.986, 4.054, 12.61], [13.569, 1.633, 2.145], [3.505, 4.314, 9.648], [11.387, 2.755, 6.133], [0.25, 6.987, 5.916], [10.786, 10.606, 13.545], [11.417, 10.955, 2.188], [9.106, 14.013, 12.517], [0.07, 4.331, 2.434], [10.217, 9.834, 11.051], [0.594, 6.332, 11.311], [7.159, 11.845, 5.825], [3.014, 0.559, 0.446], [9.133, 2.211, 13.128], [8.137, 8.097, 8.037], [0.858, 6.636, 3.49], [5.48, 9.859, 10.377], [1.81, 7.973, 9.446], [11.265, 6.612, 12.613], [3.915, 2.697, 1.561], [9.206, 10.464, 5.077]], "Sb": [[13.905, 11.577, 10.148], [9.365, 11.85, 9.466], [7.142, 10.557, 8.268], [1.803, 10.549, 4.071], [4.762, 6.823, 12.49], [8.099, 1.644, 4.465], [4.499, 12.298, 5.78], [2.33, 0.54, 8.799], [12.798, 13.378, 7.847], [13.518, 2.751, 9.707], [1.677, 10.64, 8.25], [1.272, 13.169, 6.598], [1.31, 0.174, 12.503], [3.835, 10.904, 13.827], [11.221, 10.963, 7.424], [7.096, 5.168, 11.837], [4.944, 13.419, 8.478], [5.491, 1.215, 11.567], [5.66, 4.744, 3.103], [4.475, 1.403, 5.324], [11.553, 0.222, 5.237], [10.089, 7.316, 2.373], [12.385, 9.264, 9.56], [0.324, 8.893, 2.108], [10.869, 1.514, 9.592], [6.221, 9.368, 12.936]], "Se": [[6.338, 3.222, 5.661], [2.912, 2.933, 11.66], [10.18, 7.598, 6.849], [13.42, 7.845, 12.697], [5.897, 6.614, 1.04], [13.247, 12.054, 3.485], [11.656, 8.951, 3.639], [9.452, 11.998, 3.243], [13.871, 1.205, 4.563], [3.328, 6.696, 3.753], [9.507, 3.719, 7.36], [9.801, 8.338, 14.135], [2.435, 13.336, 2.336], [4.984, 13.62, 13.779], [2.923, 2.795, 7.693], [7.582, 14.115, 10.677], [13.581, 3.36, 7.07], [9.829, 3.391, 11.227], [4.32, 7.747, 9.865], [11.169, 1.13, 2.011], [13.723, 2.089, 12.965]], "Te": [[6.188, 6.657, 7.103], [14.06, 9.606, 6.11], [3.978, 9.549, 5.831], [14.128, 12.166, 13.673], [6.163, 3.615, 9.664], [12.64, 5.463, 10.011], [2.137, 4.644, 0.726], [6.011, 0.415, 3.028], [6.632, 2.851, 13.69], [8.736, 7.612, 10.529], [7.745, 8.606, 3.545], [3.635, 11.738, 10.386], [2.331, 6.458, 7.339], [8.143, 14.061, 6.824], [4.632, 10.468, 2.357], [2.265, 8.286, 0.078], [11.586, 4.795, 4.388], [2.558, 2.852, 3.863], [8.474, 4.19, 2.425], [12.186, 4.956, 0.524], [8.516, 12.051, 14.036], [11.502, 13.741, 11.554]]}}, "structure_relaxed_by_dft": {"cubic_cell_side_angstrom": 14.227, "positions_angstrom": {"Ge": [[0.053, 13.458, 1.718], [12.481, 5.847, 7.119], [10.323, 3.082, 0.909], [4.237, 8.203, 1.839], [7.133, 6.026, 4.639], [9.339, 5.466, 5.726], [1.073, 4.068, 12.62], [13.522, 1.572, 2.145], [3.521, 4.404, 9.751], [11.394, 2.766, 6.096], [0.212, 7.04, 5.921], [10.986, 10.782, 13.92], [11.302, 11.063, 2.286], [9.165, 14.067, 12.53], [13.981, 4.165, 2.344], [10.558, 9.071, 10.938], [0.622, 6.427, 11.454], [7.367, 11.714, 5.96], [3.047, 0.479, 0.439], [9.144, 2.217, 13.151], [7.905, 7.89, 7.95], [1.058, 6.449, 3.588], [5.489, 9.941, 10.344], [1.78, 8.182, 9.575], [11.256, 7.078, 12.633], [3.935, 2.628, 1.531], [9.369, 10.239, 5.065]], "Sb": [[13.855, 11.422, 10.094], [9.526, 11.436, 9.932], [7.316, 10.435, 8.42], [1.996, 10.62, 4.137], [4.749, 6.952, 12.525], [8.06, 1.589, 4.641], [4.745, 12.331, 5.827], [2.282, 0.613, 8.808], [12.862, 13.502, 7.97], [13.56, 2.836, 9.671], [1.694, 10.776, 8.203], [1.214, 13.283, 6.574], [1.382, 0.18, 12.489], [3.95, 11.14, 13.801], [11.069, 11.212, 7.474], [7.139, 5.293, 12.027], [4.951, 13.758, 8.394], [5.682, 1.299, 11.367], [5.171, 4.899, 2.879], [4.38, 1.442, 5.431], [11.604, 0.195, 5.25], [9.967, 7.302, 2.383], [12.494, 9.146, 9.002], [0.495, 8.839, 2.349], [10.919, 1.55, 9.641], [6.255, 9.489, 12.87]], "Se": [[6.339, 3.05, 5.993], [3.033, 2.952, 11.743], [9.929, 7.626, 6.703], [13.552, 7.911, 12.946], [5.971, 6.76, 0.983], [13.2, 12.119, 3.426], [11.561, 8.976, 3.584], [9.427, 12.064, 3.399], [13.908, 1.236, 4.581], [3.56, 7.005, 3.842], [9.49, 3.669, 7.362], [9.81, 8.533, 0.05], [2.37, 13.393, 2.362], [5.104, 13.6, 13.905], [2.843, 2.921, 7.756], [7.687, 14.034, 10.633], [13.557, 3.477, 7.069], [9.854, 3.417, 11.251], [4.339, 7.851, 9.878], [11.133, 1.119, 1.964], [13.844, 2.106, 12.927]], "Te": [[5.977, 6.505, 6.961], [14.161, 9.73, 6.016], [4.089, 9.614, 5.934], [14.209, 12.206, 13.644], [6.267, 3.76, 9.77], [12.687, 5.514, 10.143], [2.013, 4.563, 0.813], [5.93, 0.436, 3.173], [6.597, 2.71, 13.728], [8.832, 7.055, 10.208], [7.611, 8.465, 3.631], [3.784, 11.916, 10.307], [2.248, 6.611, 7.496], [8.448, 13.927, 6.92], [4.963, 10.674, 2.221], [2.249, 8.365, 0.188], [11.581, 4.878, 4.405], [2.683, 3.127, 3.9], [8.303, 4.016, 2.305], [12.123, 4.927, 0.403], [8.637, 12.167, 14.151], [11.594, 13.882, 11.654]]}}, "run_times": ["melt and quench on a learned NEP in LAMMPS, and an anneal on PET-MAD-S 1.6, 6 runs (96 to 104 atoms): 883 to 1,253 s each on 4 vCPUs (AMD EPYC).", "r²SCAN+rVV10 relaxation in VASP, 6 runs (96 to 104 atoms): 714 to 1,146 s each on 16 vCPUs (AMD EPYC, Intel Xeon).", "r²SCAN response to a field in VASP, 2 runs (96 atoms): 1,157 to 2,702 s each on 16 vCPUs (AMD EPYC, Intel Xeon).", "r²SCAN+rVV10 elastic constants in VASP, 6 runs (96 to 104 atoms): 642 to 1,084 s each on 16 vCPUs (AMD EPYC, Intel Xeon).", "HSE06 levels in VASP, 4 runs (96 to 104 atoms): 131 to 238 s each on 16 vCPUs (AMD EPYC, Intel Xeon).", "r²SCAN optical spectrum in VASP, 4 runs (96 to 104 atoms): 380 to 843 s each on 16 vCPUs (AMD EPYC, Intel Xeon).", "r²SCAN response to a field in VASP, with no result, 2 runs: 67 to 7,912 s each on 16 vCPUs (AMD EPYC, Intel Xeon).", "r²SCAN+rVV10 force constants in VASP (96 atoms): 401 s on 16 vCPUs (AMD EPYC)."]}